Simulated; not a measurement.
{"formula": "Ge3N4", "space_group": "P6_3/m", "property": "relaxed structure and ground state", "method": {"name": "r²SCAN+D3", "program": "dft", "in_general": "The crystal is relaxed with density functional theory in a plane-wave PAW code, using r²SCAN+D3, with spin. That is r²SCAN, a meta-GGA functional, with the D3(BJ) correction for dispersion forces. DFT starts from a learned potential's guess (PET-MAD or PET-OMat) where that lies near the starting structure, and from the starting structure too where the guess goes far. A few collinear magnetic orders are tried wherever a moment survives, and the relaxation keeps the starting symmetry unless such an order lowers it. All this is at 0 K, for perfectly ordered crystals, without zero-point energy, spin–orbit coupling or a Hubbard U. D3 adds an attraction between pairs of atoms, whose strength goes by their elements and their numbers of neighbours. It is used with Becke–Johnson damping and without its three-body term. D4 has one, but its pair terms differ too, since they depend on charges and have other fitted numbers. In the binding between layers, chains or molecules, that difference outweighed the triples in about half of 38 crystals that we compared. For some elements the pairs' strength can change abruptly with the number of neighbours, which put steps of up to 75 meV per atom in the energies of their measured crystals as we scaled the cells. Such steps turned up with Cr, Mn, Fe, Co, Ni, Ge, Mo, Tc, Ru, Pd, In, Sn, W, Re, Tl and Pb, though seldom with some of them."}, "notes": ["The dispersion term of r²SCAN+D3 can change abruptly with an atom's number of neighbours. As we scaled measured crystals' cells, this put steps of up to 5 meV per atom in the energies of some with Ge. We didn't check this crystal or its elements' references for such a step. One could make its cell and energy wrong."], "values": {"volume_Å3_per_atom": 12.24, "density_g_per_cm3": 5.31, "formation_energy_eV_per_atom": -0.211, "band_gap_eV": 2.75, "least_direct_gap_eV": 2.75, "magnetic_order": "none"}, "structure": {"cell": {"a": 8.023, "c": 3.074}, "sites": [["Ge", "6h", 0.1708, 0.4063, 0.25], ["N", "2c", "1/3", "2/3", 0.25], ["N", "6h", 0.3304, 0.3031, 0.25]], "relaxed_in": "r²SCAN+D3", "starting_structure": "a calculated one from the Materials Project", "before_relaxation": {"space_group": "P6_3/m", "cell": {"a": 8.051, "c": 3.084}, "sites": [["Ge", "6h", 0.1709, 0.4063, 0.25], ["N", "2c", "1/3", "2/3", 0.25], ["N", "6h", 0.3304, 0.3031, 0.25]]}}, "notes_on_the_results": {"notes": ["Relaxed Ge₃N₄: space group P6_3/m, 14 atoms in the primitive cell, 12.24 Å³ per atom, 5.31 g/cm³", "Neighbours: Ge has 4 N (3 at 1.83 and 1 at 1.84 Å) [GeN₄ tetrahedron, angles 105 to 114°]. N1 has 3 Ge at 1.83 Å. N2 has 3 Ge (2 at 1.83 and 1 at 1.84 Å). The shortest Ge–Ge distance is 3.07 Å.", "Formation energy: −0.211 eV per atom, from Ge (space group Fd-3m) and N₂ molecules.", "Magnetism: no moments survive from a start with parallel spins.", "Band gap (r²SCAN+D3): 2.75 eV, direct, at Γ."]}, "run_times": {"this_calculation": ["r²SCAN+D3 single point, 2 runs (14 atoms): 7 s (72 k-points, spin-polarised) and 8 s (300 k-points) on 4 vCPUs (AMD EPYC).", "r²SCAN+D3 relaxation (14 atoms, 72 k-points, 5 steps): 16 s on 4 vCPUs (AMD EPYC).", "r²SCAN+D3 single point with band energies, 2 runs (14 atoms, 72 k-points): 4 s (bands at 3 k-points) and 10 s (bands at 68 k-points) on 4 vCPUs (AMD EPYC).", "s-dftd3, D3 dispersion energies at several volumes (14 atoms): 2 s on 4 vCPUs (AMD EPYC).", "Together these used 3.1 vCPU-minutes."]}}